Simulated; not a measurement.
{"formula": "NbVO4", "space_group": "C222_1", "property": "orbital make-up of the electronic states", "method": {"name": "r²SCAN+U (U = 1 eV on V), with Löwdin's projections of the states", "program": "our DFT code", "known_error": "In our tests on eleven compounds of Cr to Ni, VASP's U, which acts on other orbitals than our DFT code's, gave the d states 1 to 9 points more of the valence edge, in one made the lowest empty state another band's, and moved the d states' centre up by up to 0.4 eV and the anion's p down by up to 0.6 in the five where those were compared, while another choice of orbitals often changes a share by 10 to 60% of itself."}, "notes": ["Our DFT code projects the states on free atoms' orbitals, made orthogonal by Löwdin's method, and our own script averages over energy, so counts and shares are approximate.", "A shell's centre is the mean energy of the middle 80% of its filled states, over all its element's atoms, and its marks are the means around their 10% and 90% points. Its count includes its share of the bonds, so a formally empty shell has one too.", "What a shell has below the lowest energy that is counted, as in the 2s bands of N, O and F, is left out, so its count can be short.", "Energies are from the valence-band top, and states are counted down to −12 eV. A shell may have gaps between its marks, so its centre is a mean and needn't be a level. Weight in a distant band can pull a mark far out, and the centre too.", "The U lowers the filled states of the shell that it acts on and raises the empty ones, so these figures depend on its size.", "The shares of the highest filled and the lowest empty state are means over any states that are degenerate with them. Those within 0.3 eV can differ, since a flatter band nearby can outweigh that state.", "The rest of the states lies in shells that aren't named, such as most elements' outer s, or in no orbital, as between the atoms. Most metals' empty p shells aren't projected on, so their neighbours' counts and shares take in part of that weight.", "The remaining notes are on the crystal's structure and ground state.", "In our tests on oxides, the gap in r²SCAN with a U missed measured ones by 0.5 eV on average, and was about as often too wide as too narrow.", "r²SCAN+U can choose the wrong magnetic order, or give one to a crystal that really has none."], "caution": "The crystal's structure or ground state is in some doubt; see the notes after the results.", "values": {"filled_shells": {"Nb 4d": {"electrons_per_atom": 2.5, "centre_eV": -6.21, "lower_mark_eV": -7.6, "upper_mark_eV": -3.9}, "V 3d": {"electrons_per_atom": 3.1, "centre_eV": -2.56, "lower_mark_eV": -6.2, "upper_mark_eV": -0.4}, "O 2p": {"electrons_per_atom": 4.9, "centre_eV": -4.72, "lower_mark_eV": -6.9, "upper_mark_eV": -3.0}}, "shares_within_0.3_eV_of_the_valence_band_top_percent": {"V 3d": 73, "O 2p": 21, "Nb 4d": 4, "the rest": 2}, "shares_within_0.3_eV_of_the_conduction_band_bottom_percent": {"Nb 4d": 84, "O 2p": 9, "V 3d": 6, "the rest": 1}, "shares_of_the_highest_filled_state_percent": {"V 3d": 65, "O 2p": 28, "Nb 4d": 6, "the rest": 1}, "shares_of_the_lowest_empty_state_percent": {"Nb 4d": 81, "V 3d": 10, "O 2p": 9}, "other_spins_edge_below_the_valence_band_top_eV": 2.45, "other_spins_edge_above_the_conduction_band_bottom_eV": 0.05, "top_and_bottom_have_opposite_spins": false}, "structure": {"cell": {"a": 5.502, "b": 5.526, "c": 9.658}, "sites": [["Nb", "4b", 0, 0.2287, 0.25], ["V", "4a", 0.7386, 0, 0], ["O", "8c", 0.0021, 0.2448, 0.0441], ["O", "8c", 0.2456, 0.5036, 0.7847]], "relaxed_in": "r²SCAN+U (U = 1 eV on V)", "starting_structure": "a calculated one from the Materials Project"}, "ground_state": {"method": "r²SCAN+U", "program": "our DFT code", "energy_above_hull_meV_per_atom": 62, "magnetic_order": "ferromagnetic"}, "notes_on_the_results": {"notes": ["The remaining notes are on the crystal's structure and ground state.", "The crystal lies 62 meV per atom above another structure of this formula, one from OQMD in space group C2/m.", "The electrons with a U may settle in several states, and this is the lowest that a search found in this cell."]}, "run_times": {"this_property": ["Our DFT code, r²SCAN+U single point with density of states (12 atoms, 192 k-points, 1,176-point k-mesh for the density of states, spin-polarised): 54 s on 16 vCPUs (AMD EPYC)."]}}